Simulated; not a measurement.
{"formula": "ZrTiAl", "space_group": "P6_3/mmc", "property": "orbital make-up of the electronic states", "method": {"name": "r²SCAN, with Löwdin's projections of the states", "program": "our DFT code", "known_error": "In our tests on 61 crystals, our DFT code and VASP agreed within 0.05 eV on a centre and 1 point on a share nine times in ten, but another choice of orbitals often changes a share by 10 to 60% of itself, and typically moves a centre by 0.1 eV, or by 0.3 for an early metal's d and 0.7 for a metal's p."}, "notes": ["Our DFT code projects the states on free atoms' orbitals, made orthogonal by Löwdin's method, and our own script averages over energy, so counts and shares are approximate.", "A shell's centre is the mean energy of the middle 80% of its filled states, over all its element's atoms, and its marks are the means around their 10% and 90% points. Its count includes its share of the bonds, so a formally empty shell has one too.", "Energies are from the Fermi level, and states are counted down to −17 eV. A shell may have gaps between its marks, so its centre is a mean and needn't be a level. Weight in a distant band can pull a mark far out, and the centre too.", "Densities of states are of both spins, and are converged to about 5%, except beside narrow peaks and in dips. Those at the Fermi level are averaged over about 0.1 eV, so beside a steep edge they take in its tail.", "The rest of the states lies in shells that aren't named, such as most elements' outer s, or in no orbital, as between the atoms. Most metals' empty p shells aren't projected on, so their neighbours' counts and shares take in part of that weight."], "values": {"filled_shells": {"Zr 4d": {"electrons_per_atom": 3.2, "centre_eV": -1.52, "lower_mark_eV": -4.0, "upper_mark_eV": -0.3}, "Ti 3d": {"electrons_per_atom": 2.9, "centre_eV": -1.13, "lower_mark_eV": -3.2, "upper_mark_eV": -0.2}, "Al 3p": {"electrons_per_atom": 2.5, "centre_eV": -2.06, "lower_mark_eV": -4.1, "upper_mark_eV": -0.7}}, "states_at_the_fermi_level_per_eV_per_atom": 0.93, "mean_states_per_eV_per_atom_in_ranges_from_the_fermi_level": {"−1.5 to 0 eV": 1.11, "−0.3 to 0 eV": 1.01, "0 to 0.3 eV": 0.84, "0 to 1.5 eV": 0.89}, "shares_at_the_fermi_level_percent": {"Ti 3d": 49, "Zr 4d": 38, "Al 3p": 7, "the rest": 6}, "states_at_the_fermi_level_per_eV_per_atom_of_its_element": {"Zr 4d": 1.06, "Ti 3d": 1.37, "Al 3p": 0.19}}, "structure": {"cell": {"a": 4.684, "c": 5.855}, "sites": [["Zr", "2a", 0, 0, 0], ["Ti", "2c", "1/3", "2/3", 0.25], ["Al", "2d", "1/3", "2/3", 0.75]], "relaxed_in": "r²SCAN", "starting_structure": "a calculated one from the Alexandria database"}, "ground_state": {"method": "r²SCAN", "program": "our DFT code", "energy_above_hull_meV_per_atom": 35, "magnetic_order": "none"}, "notes_on_the_results": {"notes": ["Within 1.5 eV of the Fermi level the density of states, per eV and atom and averaged over about 0.1 eV, is highest (1.61) at +1.30 eV. Within 1.5 eV of the Fermi level it is lowest (0.18) at +0.50 eV."]}, "run_times": {"this_property": ["Our DFT code, r²SCAN single point with density of states (6 atoms, 486 k-points, 2,816-point k-mesh for the density of states): 18 s on 4 vCPUs (AMD EPYC)."]}}